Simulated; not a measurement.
{"formula": "TaMoN", "space_group": "P4/nmm", "property": "relaxed structure and formation energy", "method": {"name": "r²SCAN", "program": "dft", "known_error": "On compounds other than oxides and halides in our tests, it missed measured formation enthalpies by 0.06 eV per atom and volumes by 1.6% on average. Its competing phases and elements may have used any of our builds. Put on one zero, their energies agreed within 0.13 meV per atom in nine of ten, but about one magnetic run in fifty ended in another state."}, "notes": ["A learned potential took the relaxation's first steps, and DFT finished it. No distortion of lower symmetry was looked for, except any that an order of spins or orbitals brings, so the crystal may be unstable against one.", "The values with spin–orbit coupling rest on a further run, with no atom moved. All the others leave it out.", "The hull is built from a list of measured and predicted phases of these elements, in the same method. Most of those were relaxed by a learned potential and then loosely by DFT, which in a few left the potential's cell as it was.", "In our tests the cohesive energies of 22 transition metals missed by 0.4 eV per atom on average, and a compound carries its elements' errors in proportion.", "The states at the Fermi level are averaged over about 0.1 eV.", "The formation energy is relative to bcc Ta, bcc Mo and N₂ molecules.", "Our list of phases has no other structure of this formula, so none was compared."], "structure": {"origin_choice": 2, "cell": {"a": 3.077, "c": 7.813}, "sites": [["Ta", "2c", 0.25, 0.25, 0.1663], ["Mo", "2c", 0.25, 0.25, 0.597], ["N", "2c", 0.25, 0.25, 0.8768]], "relaxed_in": "r²SCAN", "before_relaxation": {"source": "a measured one from the Crystallography Open Database", "space_group": "P4/nmm", "origin_choice": 2, "cell": {"a": 3.081, "c": 7.8}, "sites": [["Ta", "2c", 0.25, 0.25, 0.165], ["Mo", "2c", 0.25, 0.25, 0.6], ["N", "2c", 0.25, 0.25, 0.883]]}}, "values": {"formation_energy_eV_per_atom": -0.886, "energy_above_hull_meV_per_atom": 19, "cohesive_energy_eV_per_atom": 7.01, "band_gap_eV": 0.0, "states_at_fermi_level_per_eV_per_atom": 0.23, "unenhanced_sommerfeld_coefficient_mJ_per_K2_per_mol_of_atoms": 0.55, "density_g_per_cm3": 13.06, "volume_Å3_per_atom": 12.33, "magnetic_order": "none", "formation_energy_with_spin_orbit_eV_per_atom": -0.881, "band_gap_with_spin_orbit_eV": 0.0, "states_at_fermi_level_with_spin_orbit_per_eV_per_atom": 0.23, "dimensions_of_bonding": 3, "is_polar": false, "nearest_neighbours_Å": {"Mo–N": 2.19, "Ta–N": 2.2}, "neighbours": {"Ta": "5 N (4 at 2.20 and 1 at 2.26 Å), 5 Mo (4 at 2.86 and 1 at 3.36 Å) and 8 Ta (4 at 3.08 and 4 at 3.39 Å)", "Mo": "1 N at 2.19 Å, 8 Mo (4 at 2.65 and 4 at 3.08 Å) and 5 Ta (4 at 2.86 and 1 at 3.36 Å)", "N": "1 Mo at 2.19 Å and 5 Ta (4 at 2.20 and 1 at 2.26 Å) [NMoTa₅ octahedron, angles 81 to 99°]"}, "lowest_mixture_of_other_formulas": [{"formula": "TaN", "space_group": "P-62m", "share_of_atoms": 0.667, "formation_energy_eV_per_atom": -1.359, "structure_is_from": "the Materials Project"}, {"formula": "Mo", "share_of_atoms": 0.333}], "energy_above_that_mixture_meV_per_atom": 19}, "measured": ["Measured at an unlisted temperature: a = 3.081 Å and c = 7.800 Å (Monatshefte für Chemie 109, 1001, 1978; COD 1525430). The relaxed volume is 0.1% smaller. In the measured cell, the relaxed fractional coordinates put every atom within 0.05 Å of its measured place.", "Measured: volume 12.34 Å³/atom (diffraction)."], "notes_on_the_results": {"notes": ["Through its 5 N, Ta shares edges with 8 Ta, and corners with 4 Ta (Ta–N–Ta 162°). That count leaves out Mo.", "The relaxed crystal is itself among the listed phases, one from the Materials Project, and the Materials Project or the COD lists a sample in its space group.", "No lower state came from starting with parallel spins.", "Its electrons could fill whole bands, but these overlap the next by at least 1.52 eV."]}, "run_times": {"relaxation_and_ground_state": ["r²SCAN single point, 5 runs (6 atoms): from 4 s (128 k-points, spin-polarised) to 21 s (432 k-points, spin-polarised, light settings) on 4 vCPUs, summing to 45 s.", "r²SCAN relaxation (6 atoms, 486 k-points, 6 steps): 9 s on 4 vCPUs (Intel Xeon 6975P-C).", "r²SCAN single point with band energies (6 atoms, 588 k-points, bands at 270 k-points): 9 s on 4 vCPUs (Intel Xeon 6975P-C).", "r²SCAN single point with density of states (6 atoms, 288 k-points, 2,304-point k-mesh for the density of states): 25 s on 4 vCPUs (AMD EPYC 7571).", "r²SCAN+SOC single point with density of states (6 atoms, 288 k-points, 2,304-point k-mesh for the density of states): 60 s on 4 vCPUs (Intel Xeon).", "Together these used 9.9 vCPU-minutes."]}}